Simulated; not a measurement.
{"series": "surface segregation, as the face changes (dopant: Si; its sublattice: anion sites; crystal: GaAs; cover: none)", "what_changes": "the face", "about": "These values are gathered from the members' own records, and the series may have further members that aren't given here. A pair of members is compared in the methods that have both. The methods disagree on it if two put it in opposite orders, each by more than any stated margin, and it's otherwise too close to tell if one is within that margin. Signs are counted likewise. A percentage is null where the mean size is within the margin. Agreement between methods doesn't show that they're right.", "quantities": [{"quantity": "the segregation energy from a deep layer to the lowest site in the outermost layer of the atoms that it replaces, with any cover left in place, in eV", "methods_and_checks": ["Plane-wave PAW DFT on slabs in the DFT code, with no zero-point terms. The structures were relaxed with r²SCAN+rVV10, and any other method is a single point on those. This sort of step missed our check against measurements. Against 6 measured segregation enthalpies on Si(001) and Ge(001), r²SCAN+rVV10 was off by 0.29 eV on average (53% of their mean size), and too low in 4. On the same structures the error was 0.30 eV (53%) in HSE06-D3(BJ), 0.26 eV (47%) in rev-vdW-DF2, 0.28 eV (51%) in RPBE. Of 9 differences over 0.3 eV between those cases, r²SCAN+rVV10 had the right sign in 8, and was off by 0.39 eV (72%) on average. The references are all one laboratory's, from growth that may not have reached equilibrium, and no compound was checked. RPBE has no dispersion term, so can put a state that dispersion binds, as it does a large adsorbed molecule, far too high. The methods' agreement is therefore also counted without it. "], "members": [{"member": "(001)-c(4×4)β", "note": "The program warned of one of its states in HSE06-D3(BJ).", "r²SCAN+rVV10": -0.85, "HSE06-D3(BJ)": -1.24, "rev-vdW-DF2": -0.41, "RPBE": -0.42}, {"member": "(001)-β2(2×4)", "note": "Its own record lists a doubt. The program warned of one of its states in HSE06-D3(BJ).", "r²SCAN+rVV10": -0.2, "HSE06-D3(BJ)": -0.51, "rev-vdW-DF2": 0.06, "RPBE": 0.02}, {"member": "(110)", "note": "The program warned of one of its states in HSE06-D3(BJ).", "r²SCAN+rVV10": 0.06, "HSE06-D3(BJ)": -0.24, "rev-vdW-DF2": 0.34, "RPBE": 0.33}, {"member": "(111)A-2×2", "note": "Its own record lists a doubt. The program warned of one of its states in HSE06-D3(BJ).", "r²SCAN+rVV10": -0.07, "HSE06-D3(BJ)": -0.13, "rev-vdW-DF2": 0.03, "RPBE": -0.01}, {"member": "(111)B-2×2", "r²SCAN+rVV10": -0.38, "HSE06-D3(BJ)": -0.73, "rev-vdW-DF2": 0.03, "RPBE": 0.02}], "agreement": {"margin": 0.03, "all methods but RPBE": {"on_each_member's_sign": {"agree": 1, "disagree": 2, "too_close_to_tell": 2}, "on_each_pair's_order": {"agree": 6, "disagree": 1, "too_close_to_tell": 3}}, "all methods": {"on_each_member's_sign": {"agree": 1, "disagree": 2, "too_close_to_tell": 2}, "on_each_pair's_order": {"agree": 6, "disagree": 1, "too_close_to_tell": 3}}, "HSE06-D3(BJ) against r²SCAN+rVV10": {"on_each_member's_sign": {"agree": 4, "disagree": 1}, "on_each_pair's_order": {"agree": 9, "disagree": 1}, "mean_difference": -0.282, "mean_absolute_difference_as_percent_of_the_mean_size": 90.4, "mean_absolute_difference_in_changes_between_members_as_percent_of_their_mean_size": 33.3}, "rev-vdW-DF2 against r²SCAN+rVV10": {"on_each_member's_sign": {"agree": 2, "disagree": 1, "too_close_to_tell": 2}, "on_each_pair's_order": {"agree": 7, "disagree": 0, "too_close_to_tell": 3}, "mean_difference": 0.298, "mean_absolute_difference_as_percent_of_the_mean_size": 95.5, "mean_absolute_difference_in_changes_between_members_as_percent_of_their_mean_size": 39.0}, "RPBE against r²SCAN+rVV10": {"on_each_member's_sign": {"agree": 2, "disagree": 0, "too_close_to_tell": 3}, "on_each_pair's_order": {"agree": 7, "disagree": 0, "too_close_to_tell": 3}, "mean_difference": 0.276, "mean_absolute_difference_as_percent_of_the_mean_size": 88.5, "mean_absolute_difference_in_changes_between_members_as_percent_of_their_mean_size": 43.2}}}, {"quantity": "the segregation energy from a deep layer to the lowest site in the second outermost layer of the atoms that it replaces, with any cover left in place, in eV", "methods_and_checks": ["Plane-wave PAW DFT on slabs in the DFT code, with no zero-point terms. The structures were relaxed with r²SCAN+rVV10, and any other method is a single point on those. This sort of step missed our check against measurements. Against 6 measured segregation enthalpies on Si(001) and Ge(001), r²SCAN+rVV10 was off by 0.29 eV on average (53% of their mean size), and too low in 4. On the same structures the error was 0.30 eV (53%) in HSE06-D3(BJ), 0.26 eV (47%) in rev-vdW-DF2, 0.28 eV (51%) in RPBE. Of 9 differences over 0.3 eV between those cases, r²SCAN+rVV10 had the right sign in 8, and was off by 0.39 eV (72%) on average. The references are all one laboratory's, from growth that may not have reached equilibrium, and no compound was checked. RPBE has no dispersion term, so can put a state that dispersion binds, as it does a large adsorbed molecule, far too high. The methods' agreement is therefore also counted without it. "], "members": [{"member": "(001)-c(4×4)β", "note": "The program warned of one of its states in HSE06-D3(BJ).", "r²SCAN+rVV10": -0.72, "HSE06-D3(BJ)": -0.92, "rev-vdW-DF2": -0.41, "RPBE": -0.39}, {"member": "(001)-β2(2×4)", "note": "Its own record lists a doubt. The program warned of one of its states in HSE06-D3(BJ).", "r²SCAN+rVV10": -0.32, "HSE06-D3(BJ)": -0.64, "rev-vdW-DF2": -0.02, "RPBE": -0.05}, {"member": "(110)", "note": "The program warned of one of its states in HSE06-D3(BJ).", "r²SCAN+rVV10": -0.04, "HSE06-D3(BJ)": -0.08, "rev-vdW-DF2": 0.01, "RPBE": 0.02}, {"member": "(111)A-2×2", "note": "Its own record lists a doubt. The program warned of one of its states in HSE06-D3(BJ).", "r²SCAN+rVV10": -0.03, "HSE06-D3(BJ)": -0.04, "rev-vdW-DF2": -0.03, "RPBE": -0.04}, {"member": "(111)B-2×2", "r²SCAN+rVV10": -0.13, "HSE06-D3(BJ)": -0.16, "rev-vdW-DF2": -0.07, "RPBE": -0.1}], "agreement": {"margin": 0.03, "all methods but RPBE": {"on_each_member's_sign": {"agree": 2, "disagree": 0, "too_close_to_tell": 3}, "on_each_pair's_order": {"agree": 6, "disagree": 2, "too_close_to_tell": 2}}, "all methods": {"on_each_member's_sign": {"agree": 2, "disagree": 0, "too_close_to_tell": 3}, "on_each_pair's_order": {"agree": 6, "disagree": 2, "too_close_to_tell": 2}}, "HSE06-D3(BJ) against r²SCAN+rVV10": {"on_each_member's_sign": {"agree": 4, "disagree": 0, "too_close_to_tell": 1}, "on_each_pair's_order": {"agree": 9, "disagree": 0, "too_close_to_tell": 1}, "mean_difference": -0.12, "mean_absolute_difference_as_percent_of_the_mean_size": 48.4, "mean_absolute_difference_in_changes_between_members_as_percent_of_their_mean_size": 47.6}, "rev-vdW-DF2 against r²SCAN+rVV10": {"on_each_member's_sign": {"agree": 2, "disagree": 0, "too_close_to_tell": 3}, "on_each_pair's_order": {"agree": 6, "disagree": 1, "too_close_to_tell": 3}, "mean_difference": 0.144, "mean_absolute_difference_as_percent_of_the_mean_size": 58.1, "mean_absolute_difference_in_changes_between_members_as_percent_of_their_mean_size": 52.4}, "RPBE against r²SCAN+rVV10": {"on_each_member's_sign": {"agree": 3, "disagree": 0, "too_close_to_tell": 2}, "on_each_pair's_order": {"agree": 7, "disagree": 1, "too_close_to_tell": 2}, "mean_difference": 0.136, "mean_absolute_difference_as_percent_of_the_mean_size": 56.5, "mean_absolute_difference_in_changes_between_members_as_percent_of_their_mean_size": 55.4}}}]}